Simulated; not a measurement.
{"formula": "AgHg2BSe4", "space_group": "I-4", "property": "second-order optical susceptibility", "method": {"name": "r²SCAN perturbation theory to third order, for the electrons at low frequency with the ions held, on the structure from r²SCAN+rVV10", "program": "The DFT code, with our own scripts for the figures over directions", "known_error": "The error of these figures isn't known, since our tests against measurement counted no such run."}, "notes": ["The response has local fields but no excitons, and keeps r²SCAN's own gap, which is about 0.1 eV on its k-mesh, though a mesh can miss the band edges.", "The remaining notes are on the crystal's structure and ground state.", "r²SCAN+rVV10 puts Cu's and Ag's filled d levels too high, so such a compound's gap is typically 0.6 to 1.1 eV too narrow, and can close.", "With spin–orbit coupling a gap in r²SCAN+rVV10 is usually too narrow, so it needn't be nearer the real one than the gap without."], "caution": "Some of these results are doubtful; see the notes after them.", "values": {"powder_d_pm_per_V": null, "largest_d_with_pump_and_harmonic_polarised_alike_pm_per_V": null}, "structure": {"cell": {"a": 5.777, "c": 11.376}, "sites": [["Ag", "2a", 0, 0, 0], ["Hg", "2b", 0, 0, 0.5], ["Hg", "2c", 0, 0.5, 0.25], ["B", "2d", 0, 0.5, 0.75], ["Se", "8g", 0.1994, 0.2916, 0.8583]], "relaxed_in": "r²SCAN+rVV10", "starting_structure": "a calculated one from the Alexandria database"}, "ground_state": {"method": "r²SCAN+rVV10", "program": "dft", "energy_above_hull_meV_per_atom": 49, "magnetic_order": "none"}, "notes_on_the_results": {"notes": ["This run failed a check, so its figures are only in these notes, as calculated, and aren't given as values. In r²SCAN+rVV10 the gap is only 0.10 eV, under our limit of 0.3 eV, below which a response of third order may be far off. In r²SCAN+rVV10 the least direct gap is only 0.10 eV, under our limit of 0.7 eV, below which a response of third order depends strongly on the gap, and may not be converged.", "d = χ⁽²⁾/2 in pm/V, with x, y and z along a, b and c: d₃₁ = −269, d₁₄ = +58.1, and symmetry gives the rest.", "Kurtz and Perry's root mean square over orientations, as for a powder, is 233 pm/V. With the pump and its harmonic polarised alike, d reaches 318 pm/V, at θ = 55° from z and φ = −6° from x.", "The electrons' refractive index at low frequency is 3.728 for light polarised across c and 3.252 along it. Miller's ratio, the powder's d over the cube of the mean susceptibility of 11.8, is 0.142 pm/V. The run bounds its own numerical error at 0.98 pm/V in an entry of d.", "A polar vibration, at 5 cm⁻¹, is too near zero to tell whether the crystal would distort.", "Spin–orbit coupling, which this response leaves out, closes the crystal's calculated gap, and if it closes the real one these values don't hold."]}, "run_times": {"this_property": ["r²SCAN DFPT Raman tensors and χ⁽²⁾ with their ground state (8 atoms, 4×4×4 k-mesh, 8×8×8 k-mesh for the density and further k-points of its own for the field's response): 16 min on 16 vCPUs (AMD EPYC)."]}}